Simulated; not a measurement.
{"formula": "PuPt2In7", "space_group": "I4/mmm", "property": "a calculation that gave no result", "of": {"calculation": "a slab", "settings": {"faces": 3, "most_electrons": 2100, "hybrid_electrons": 1200, "states": true, "thickness": 12, "hybrid": false}, "face": "(1 0 1)", "cut": "1 of 2"}, "method": {"name": "a slab, for the crystal as relaxed in r²SCAN", "program": "dft"}, "notes": ["The remaining notes are on the crystal's structure and ground state.", "A partly filled 5f shell has several states in r²SCAN, and a calculation can end in one that is up to 0.1 eV per atom above the lowest, with another gap and another ranking of the magnetic orders. In our tests, r²SCAN's volumes for metals with moments on plutonium ran from 6% too small to 10% too large.", "The ground state's moments on plutonium are the spins alone, without the orbital moments that spin–orbit coupling brings. The real moments on plutonium, and their order, may be quite different, and in many such metals they vanish.", "DFT can miss strong correlation in the 5f bands of plutonium, so the real states at the Fermi level may be quite different.", "r²SCAN can give a metal moments that are too large, or that the real one lacks, and can choose the wrong order."], "structure": {"cell": {"a": 4.521, "c": 23.063}, "sites": [["Pu", "2a", 0, 0, 0], ["Pt", "4e", 0, 0, 0.3183], ["In", "2b", 0, 0, 0.5], ["In", "4d", 0, 0.5, 0.25], ["In", "8g", 0, 0.5, 0.1094]], "relaxed_in": "r²SCAN", "starting_structure": "a calculated one from the Materials Project"}, "ground_state": {"method": "r²SCAN", "program": "dft", "energy_above_hull_meV_per_atom": 87, "magnetic_order": "antiferromagnetic"}, "notes_on_the_results": {"notes": ["The slab of (1 0 1) gave no values. A run needed more time or memory than it was given.", "The remaining notes are on the crystal's structure and ground state.", "Another structure of this formula, in space group I4/mmm too but with its atoms arranged differently, lies 73 meV per atom below the crystal."]}, "run_times": {"this_calculation": ["The learned potential PET-OMat, first guess at the structure, which DFT may not use (20 atoms): 8 s on 4 vCPUs (AMD EPYC).", "The learned potential PET-OMat, screening and relaxations of candidate slabs, 3 runs (at most 96 atoms): from 52 s (1 face) to 3.2 min (11 faces) on 16 vCPUs, summing to 5.9 min.", "r²SCAN relaxation in a fixed cell, with its SCF unconverged, 4 runs (spin-polarised, cell with vacuum): from 13 min (20 atoms, 36 k-points) to 3.4 h (60 atoms, 12 k-points) on 16 vCPUs (Intel Xeon), summing to 8.7 h.", "r²SCAN relaxation in a fixed cell, with its SCF unconverged, 4 runs (60 atoms, 16 k-points, spin-polarised, cell with vacuum): 56 min to 3.4 h each on 32 vCPUs (Intel Xeon), summing to 7.8 h.", "r²SCAN relaxation in a fixed cell (20 atoms, 36 k-points, spin-polarised, cell with vacuum, 4 steps): 53 min on 32 vCPUs (Intel Xeon).", "r²SCAN single point, with its SCF unconverged (20 atoms, 81 k-points, spin-polarised, cell with vacuum): 55 min on 16 vCPUs (Intel Xeon).", "r²SCAN single point (20 atoms, 81 k-points, spin-polarised, cell with vacuum): 87 min on 32 vCPUs (Intel Xeon).", "r²SCAN single point (20 atoms, 486 k-points, spin-polarised): 6.7 min on 16 vCPUs (Intel Xeon).", "r²SCAN relaxation in a fixed cell, out of memory, 4 runs (60 atoms, spin-polarised, cell with vacuum): from 4 s (12 k-points) to 8 s (16 k-points) on 32 vCPUs (Intel Xeon), summing to 23 s.", "r²SCAN relaxation in a fixed cell, unfinished (60 atoms, 12 k-points, spin-polarised, cell with vacuum): 5.1 h on 16 vCPUs (Intel Xeon).", "Together these used 563 vCPU-hours."]}}